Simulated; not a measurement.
{"formula": "MgZnO2", "space_group": "Pna2_1", "property": "spin–orbit splittings at the band edges", "method": {"name": "r²SCAN with spin–orbit coupling", "program": "dft", "known_error": "In our tests on 11 semiconductors with no atom heavier than tellurium, r²SCAN's split-off energies were typically 5% under the measured ones (in Carrier and Wei, arXiv:cond-mat/0403409), while its gaps are usually too narrow, and its spin splittings have had only one test against measurement (Sakano et al., arXiv:1205.3005)."}, "notes": ["The bands, and so the gap, were made self-consistent with spin–orbit coupling, with no atom moved.", "The remaining notes are on the crystal's structure and ground state.", "The gap in r²SCAN is typically 20 to 30% too narrow, by our tests."], "values": {"r²SCAN_gap_without_the_coupling_eV": 2.72, "r²SCAN_gap_with_the_coupling_eV": 2.71, "valence_top_at": "Γ", "conduction_bottom_at": "Γ", "valence_spin_splitting_meV": 0, "valence_spin_splitting_coefficient_α_eV_Å": "under 0.05", "conduction_spin_splitting_meV": 0, "conduction_spin_splitting_coefficient_α_eV_Å": "under 0.05"}, "measured": ["Measured on Mg0.5Zn0.5O (alloy): band gap 4.5 eV (film, metastable solid solution).", "Measured on Mg0.5Zn0.5O (alloy): band gap 4.5 eV (film)."], "structure": {"cell": {"a": 5.645, "b": 6.495, "c": 5.151}, "sites": [["Mg", "4a", 0.0864, 0.1249, 0], ["Zn", "4a", 0.0825, 0.6251, -0.0002], ["O", "4a", 0.0831, 0.1232, 0.6162], ["O", "4a", 0.0825, 0.6267, 0.6139]], "relaxed_in": "r²SCAN", "starting_structure": "a calculated one from the Alexandria database"}, "ground_state": {"method": "r²SCAN", "program": "dft", "energy_above_hull_meV_per_atom": 52, "magnetic_order": "none"}, "notes_on_the_results": {"notes": ["Without the coupling, the valence edge at Γ has three levels within 23 meV. With it, the second pair of levels there lies 17 meV lower than the first, and the third 34 meV lower. The closest fit to one threefold level has a split-off energy of 20 meV. That doesn't count as a value, since unrelated levels can fit so small an energy by chance.", "Without the coupling, the conduction edge isn't a threefold level that lies clear of the other bands, so it gets no split-off energy.", "Spins at the valence edge: the band's two branches lie within 1 meV of each other. Near Γ they have no splitting that is linear in k, or one with a coefficient under 0.05 eV Å.", "Spins at the conduction edge: the band's two branches lie within 1 meV of each other. Near Γ they have no splitting that is linear in k, or one with a coefficient under 0.05 eV Å."]}, "run_times": {"this_property": ["r²SCAN+SOC single point with band energies (16 atoms, 48 k-points, with a search for the band edges): 4.5 min on 16 vCPUs (AMD EPYC)."]}}